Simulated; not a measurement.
{"step": "CH3CH2OH* → CH3CHOH* + H*", "covered_by": "Me-amd*, 4 in the cell, or 2.5 a nm²", "abbreviations": {"Me-amd": "N,N'-dimethylacetamidinate, C4H9N2"}, "face": "Rh(111)", "about": "Part of a network of reactions for the thermal atomic layer deposition of Rh on itself. The slab was cut from the crystal at rev-vdW-DF2's lattice (a = 3.811 Å), and is 6.6 Å thick, with its lowest 50% of atoms held. In rev-vdW-DF2's tests of this slab with Cl, CO and an adatom, a finer k-mesh than the energies' moved an energy of adsorption by up to 0.01 eV (0.6%), a wider cell (where the site was the same) by 0.04 eV (2.1%), and more held layers by 0.06 eV (3.0%), where the percentages are of those energies' mean size. The clean slab has no moment in rev-vdW-DF2, but r²SCAN+rVV10 has a magnetic state that is 3 meV an atom lower, which isn't used.", "method": "Plane-wave PAW DFT in our DFT code. rev-vdW-DF2 made the structures and vibrations, from starts that learned potentials proposed, and r²SCAN+rVV10, optB88-vdW and RPBE are single points on those structures. optB88-vdW is close kin to rev-vdW-DF2, so their agreement shows little. RPBE has no dispersion, so it binds large fragments too weakly, to the slab and to each other. A star marks what is adsorbed. Energies are electronic, with no zero-point energy unless they say so. PET-MAD ran with D3 dispersion. The slab is Rh100, with its lowest 50 atoms held, in a cell of 1.57 nm² by 25 Å, with a dipole correction. Its k-mesh is 2×2 shifted for structures and 3×3 for energies, which are extrapolated from a Gaussian smearing of 0.2 eV. Each energy had a search for lower electronic states. rev-vdW-DF2's also tested for a magnet, and the other methods have spin only where it found one. In a bond or a structure the slab's atoms are marked (s) and the layer's (l), and z is from the slab's highest atom under the layer alone. Atoms count as bonded within 1.22 times the sum of their covalent radii plus 0.1 Å, and hollows of different stacking aren't told apart. Wavenumbers are with the slab held still, so by the reduced mass the stretch of a bond to one of its atoms is too low, by up to about half where that atom is much the lighter. The layer is held still too, so the stretch of a heavy atom's bond to one of its light atoms can be several times too low. The layer's copies are spectators, and whatever the equation names is added to them. Every structure has that same count, which stay whole on the slab but are arranged anew, and its energy is taken against the layer alone, as its own search arranged it, which needn't be the lowest way. What is added can squeeze the spectators into the rest of a small cell, which can cost more than on a wide face at this coverage. Only a metal atom that is added, bare or in a complex, may bond to spectators, and not if one of its ligands is their like. Any other bond to one counts as another species, and so as another step. Whether such a layer would form, or last at a process's temperature, isn't tested here. Each reactant and product is at its lowest found, in a cell of its own with the whole layer.", "the_layer_alone_in_rev-vdW-DF2": {"copies_by_their_bonds": {"N to 1 Rh (×2)": 4}}, "search": "The learned potential PET-MAD began 18 scans and 40 guesses with the bonds half made, tried tops in 64 further arrangements of the spectators, and refined the lowest. DFT tried 3 of its lowest paths, and a lower one may exist. Moves between sites, of the spectators too, are taken to be faster than the step.", "known_errors": ["Against 15 barriers of small molecules on Ru, Rh, Ir and NiAl, derived from measurements (three are those of functionals that match molecular beams, one of them RPBE), the mean absolute error was 0.41 eV (46% of the mean size) in rev-vdW-DF2, 0.50 (55%) in r²SCAN+rVV10, 0.35 (39%) in optB88-vdW and 0.16 (18%) in RPBE. On average rev-vdW-DF2 put the 7 from the gas 0.56 eV (77%) too low, the 5 splittings on the surface 0.29 eV (31%) too low and the 3 recombinations 0.28 eV (22%) too high. In rev-vdW-DF2, 29 differences between them of over 0.2 eV (0.87 on average) were 58% off, and 86% had the right sign. So rev-vdW-DF2 missed our pass mark (0.2 eV and 25%, with differences under 50% off and 85% right in sign). RPBE met it. Trends between faces are barely tested. No measured case had a halogen, a precursor or a large ligand, or was on Mo or a silicide.", "That check is of clean faces. Among spectators only two values were checked, water's binding among O on Ru and CO's barrier to burning among O on Rh (with 0.44 of a layer, against the measured 0.5), and the mean absolute error was 0.18 eV (20% of the mean size) in rev-vdW-DF2, 0.33 (37%) in r²SCAN+rVV10, 0.18 (21%) in optB88-vdW and 0.27 (30%) in RPBE. These are too few for a pass.", "A lower arrangement may exist. A fragment that is no step's reactant has seldom had such a start.", "Of 161 random states and tops on covered faces, a search twice as long from another seed found one lower by over 0.1 eV for 29 (18%), by 1.12 eV at most, and only a higher one for 25. It found one for 1 of the 2 that had none.", "In 14 random cases with no spin in the narrower cells, VASP's r²SCAN+rVV10 gave the saddles' heights over their two ends within 0.008 eV of this program's on average (1.0% of their mean size), and 0.04 eV at worst."], "outcome": "The top is a saddle that was converged on DFT's forces, with a negative curvature along its mode. DFT relaxations from its two sides gave the structures before and after it. Those could stop at 0.05 eV/Å, so either may be a shelf and no true minimum.", "top_above_the_reactants_eV": {"covered": {"rev-vdW-DF2": 0.79, "r²SCAN+rVV10": 0.75, "optB88-vdW": 0.9, "RPBE": 1.08, "range": "0.33 eV, 38% of their mean size (0.15 eV without RPBE)"}, "clean": {"rev-vdW-DF2": 0.68, "r²SCAN+rVV10": 0.71, "optB88-vdW": 0.77, "RPBE": 0.73}}, "top_above_the_free_molecule_eV": {"covered": {"rev-vdW-DF2": -0.03, "r²SCAN+rVV10": -0.19, "optB88-vdW": -0.06, "RPBE": 1.4, "range": "1.59 eV, 379% of their mean size (0.16 eV without RPBE)", "signs": "differ, but only by RPBE's"}, "clean": {"rev-vdW-DF2": -0.08, "r²SCAN+rVV10": -0.24, "optB88-vdW": -0.04, "RPBE": 0.78}}, "top_above_the_products_eV": {"covered": {"rev-vdW-DF2": 0.8, "r²SCAN+rVV10": 0.95, "optB88-vdW": 0.81, "RPBE": 0.64, "range": "0.31 eV, 39% of their mean size (0.15 eV without RPBE)"}, "clean": {"rev-vdW-DF2": 0.81, "r²SCAN+rVV10": 0.94, "optB88-vdW": 0.81, "RPBE": 0.61}}, "reaction_energy_eV": {"covered": {"rev-vdW-DF2": -0.02, "r²SCAN+rVV10": -0.2, "optB88-vdW": 0.1, "RPBE": 0.44, "range": "0.64 eV, 337% of their mean size (0.30 eV without RPBE)", "signs": "differ"}, "clean": {"rev-vdW-DF2": -0.14, "r²SCAN+rVV10": -0.23, "optB88-vdW": -0.05, "RPBE": 0.11}}, "rise_of_the_top_from_the_clean_face_eV": {"rev-vdW-DF2": 0.05, "r²SCAN+rVV10": 0.04, "optB88-vdW": -0.02, "RPBE": 0.62, "range": "0.64 eV, 351% of their mean size (0.07 eV without RPBE)", "signs": "too near zero to tell"}, "rates": {"about": "By transition-state theory, at kT/h over the highest in free energy of the top and the two sides, with no tunnelling, diffusion or count of equivalent paths. Where two fragments meet, a constant is per site, and is to be multiplied by both coverages. The adsorbate's atoms vibrate harmonically on a rigid slab, with imaginary modes and those under 50 cm⁻¹ raised to that, which understates the entropy of what is loosely bound. They leave out the layer's own vibrations and the entropy of its arrangements.", "°C": [200, 300, 400], "forward": {"rev-vdW-DF2_zero_point_change_to_the_top_eV": -0.16, "rev-vdW-DF2_prefactor_over_the_top_at_300_°C_per_s": "1.2e+12", "log10_rate_constant_per_s": {"rev-vdW-DF2": [5.4, 6.6, 7.5], "r²SCAN+rVV10": [5.8, 7.0, 7.8], "optB88-vdW": [4.2, 5.6, 6.6], "RPBE": [2.3, 4.1, 5.3], "range": [3.5, 2.9, 2.5], "range_without_RPBE": [1.6, 1.4, 1.2]}}, "backward": {"rev-vdW-DF2_zero_point_change_to_the_top_eV": -0.03, "rev-vdW-DF2_prefactor_over_the_top_at_300_°C_per_s": "4.0e+13", "log10_rate_constant_per_s": {"rev-vdW-DF2": [5.3, 6.8, 7.9], "r²SCAN+rVV10": [3.8, 5.6, 6.8], "optB88-vdW": [5.2, 6.8, 7.8], "RPBE": [7.0, 8.2, 9.1], "range": [3.2, 2.6, 2.3], "range_without_RPBE": [1.5, 1.2, 1.1]}}, "from_the_gas": {"about": "Of an ideal gas that is trapped at every collision, and then either leaves or takes this step, on 15 sites a nm². It assumes a free way to where the path begins, which may be a ready hole in the layer, so the real chance may be orders of magnitude lower.", "collisions_per_site_and_s_at_10_Pa": [12000.0, 11000.0, 10000.0], "log10_chance_per_collision_if_the_way_in_is_free": {"rev-vdW-DF2": [-2.5, -2.7, -2.8], "r²SCAN+rVV10": [-0.9, -1.3, -1.6], "optB88-vdW": [-2.2, -2.5, -2.6], "RPBE": [-17.8, -15.3, -13.5], "range": [16.9, 14.0, 11.9], "range_without_RPBE": [1.6, 1.4, 1.2]}}}, "in_rev-vdW-DF2": {"apart": {"CH3CH2OH*": "no bond to the slab", "CH3CHOH*": "C to 1 Rh; O to 1 Rh", "H*": "H to 3 Rh"}, "along_the_path": {"before": {"eV_against_the_top_on_the_structures_mesh": -0.81, "parting_C5–H7_Å": 1.11, "bonded": "no bond to the slab"}, "top": {"eV_against_the_top_on_the_structures_mesh": 0.0, "parting_C5–H7_Å": 1.57, "bonded": "C to 1 Rh; H to 2 Rh"}, "after": {"eV_against_the_top_on_the_structures_mesh": -0.53, "parting_C5–H7_Å": 2.44, "bonded": "C to 1 Rh; H to 3 Rh; O to 1 Rh"}}, "at_the_top": {"bonds_to_the_slab_Å": {"C5–Rh(s)": [2.33], "H7–Rh(s)": [1.69, 1.9]}, "own_bonds_Å": {"C1–H2": 1.1, "C1–H3": 1.11, "C1–H4": 1.1, "C1–C5": 1.51, "C5–H6": 1.09, "C5–O8": 1.4, "O8–H9": 0.99}, "bader_charge_e": -0.06, "bader_charges_e": {"C1": 0.03, "H2": 0.01, "H3": -0.01, "H4": 0.02, "C5": 0.4, "H6": 0.08, "H7": -0.02, "O8": -1.08, "H9": 0.52}, "work_function_eV": {"the_layer_alone": 3.09, "with_it": 3.14}, "wavenumbers_cm-1": "654i 76 98 118 176 215 248 413 450 505 530 834 903 1004 1058 1133 1231 1323 1351 1413 1426 1567 2902 2977 3017 3051 3208", "to_the_nearest_spectators_Å": ["H6–N(l) 2.16", "H9–H(l) 2.35", "O8–H(l) 2.46"], "structure_Å": "C1 0.00 0.00 3.23; H2 -0.78 0.78 3.17; H3 0.08 -0.35 4.27; H4 0.96 0.45 2.92; C5 -0.33 -1.16 2.32; H6 0.43 -1.95 2.34; H7 -0.58 -0.17 1.14; O8 -1.61 -1.65 2.63; H9 -1.80 -2.39 1.99; Rh(s) 0.09 -1.26 0.04; Rh(s) -1.23 1.08 -0.13; N(l) 1.81 -3.58 2.02; H(l) -2.31 -4.32 3.25; H(l) -3.75 -0.59 3.18"}}, "notes": ["CH3CH2OH* is bound differently on the clean face (O to 1 Rh), so the two faces' values are of unlike states.", "Some of the clean face's values are from a cell of another width.", "In RPBE the reactant lies above the free molecule at this structure, so barriers and rates from that state mean little there."], "doubts": ["The barrier to getting through the layer from the gas has no estimate here, and may be what limits this step."], "run_times": ["a search for a fragment's layers with the learned potential PET-MAD (220 atoms): 6,507 s on 16 vCPUs (AMD EPYC).", "anneals by molecular dynamics, and relaxations with a learned potential, and not DFT (160 atoms): 91 s on one shared H100.", "relaxations with a learned potential, and not DFT (160 atoms): 2 s on one shared H100.", "rev-vdW-DF2 relaxation of a slab in our DFT code, 4 runs (160 atoms): 304 to 665 s each on 16 vCPUs (AMD EPYC).", "rev-vdW-DF2 single point on a slab in our DFT code, with a search for lower electronic states, 3 runs (160 to 169 atoms): 145 to 1,406 s each on 16 vCPUs (AMD EPYC, Intel Xeon).", "a search for a fragment's poses with the learned potential PET-MAD (109 atoms): 846 s on 16 vCPUs (AMD EPYC).", "a search for a step's saddles with the learned potential PET-MAD, 2 runs (109 to 169 atoms): 1,495 to 1,771 s each on 16 vCPUs (AMD EPYC).", "a search for a fragment's poses among spectators with the learned potential PET-MAD (169 atoms): 914 s on 16 vCPUs (Intel Xeon).", "rev-vdW-DF2 search for a saddle and its ends in our DFT code, with the learned potential PET-MAD choosing the steps (169 atoms): 4,000 s on 16 vCPUs (Intel Xeon).", "r²SCAN+rVV10 single point on a slab in our DFT code, with a search for lower electronic states, 2 runs (160 to 169 atoms): 375 to 426 s each on 16 vCPUs (AMD EPYC).", "optB88-vdW single point on a slab in our DFT code, with a search for lower electronic states, 2 runs (160 to 169 atoms): 123 to 164 s each on 16 vCPUs (AMD EPYC).", "RPBE single point on a slab in our DFT code, with a search for lower electronic states, 2 runs (160 to 169 atoms): 140 to 175 s each on 16 vCPUs (AMD EPYC, Intel Xeon).", "rev-vdW-DF2 force constants of an adsorbate by finite differences in our DFT code, 2 runs (169 atoms): 1,124 to 2,684 s each on 16 vCPUs (AMD EPYC, Intel Xeon)."]}